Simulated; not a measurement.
{"formula": "Ba3Pt2Ga4", "space_group": "C2/m", "property": "optical response and colour of a metal", "method": {"name": "r²SCAN", "program": "dft", "known_error": "In our tests on 21 metals, its reflectance near 633 nm missed the measured one by 4 percentage points in the median, but by 19 to 28 in copper, TiN and AuAl₂, and in an earlier test by 38 in VN."}, "notes": ["The spectrum is that of independent particles, without local fields or spin–orbit coupling. The free electrons' damping isn't calculated, but taken as 0.1 eV. The transitions between bands are smeared by 0.1 eV, and their lifetimes, which would smooth peaks and dips, are left out.", "A reflectance is a flat surface's at normal incidence, and the colour is that of its mirror reflection in daylight. They and ε are means over polarisations. The film is free-standing and has that mean ε, and the sunlight is AM1.5G. The sphere is far smaller than the wavelength, and a value for a range is a mean over photon energy. The dip is the lowest clear local minimum from 390 to 750 nm, and its place is only rough.", "The lowest plasmon is taken as the first energy at which ε₁ rises through zero with an ε₂ under 2, or under 5 if that zero is sharp. The strongest peak of energy loss can lie far higher. Over 8 eV ε₁ often grazes zero, so the plasmon can be many eV wide, and another zero could have counted. Its energy hasn't been tested against measurement."], "values": {"unscreened_plasma_energy_of_free_electrons_eV": 2.98, "least_unscreened_plasma_energy_over_polarisations_eV": 1.86, "polarisation_of_plasmon_and_onset": "in the direction in which the crystal conducts best", "lowest_plasmon_eV": 10.46, "interband_onset_eV": null, "reflectance_percent": {"450 nm": 43, "550 nm": 49, "633 nm": 53, "650 nm": 54}, "permittivity_at_633_nm": {"ε1": -3.7, "ε2": 14}, "dip_in_reflectance": {"wavelength_nm": 400, "reflectance_percent": 39}, "interband_ε2": {"0.5 eV": 63, "0.75 eV": 38, "1 eV": 29, "1.25 eV": 25, "1.5 eV": 18, "2 eV": 13, "3 eV": 8.0, "5 eV": 4.8}, "plasmonic_quality_−ε1/ε2_at_633_nm": 0.27, "colour_CIELAB": {"L*": 76, "a*": 0, "b*": 6, "C*": 7}, "sunlight_absorbed_by_an_opaque_piece_percent": 45, "daylight_through_a_10_nm_film_percent": 35, "width_of_hyperbolic_range_eV": 0.0, "absorption_of_a_small_sphere_in_water_um2_per_um3": {"400 to 700 nm": 23, "700 to 1350 nm": 6.6}, "mean_interband_ε2_from_800_to_2500_nm": 32}, "structure": {"cell": {"a": 12.246, "b": 4.346, "c": 9.471, "beta": 108.84}, "sites": [["Ba", "2a", 0, 0, 0], ["Ba", "4i", 0.402, 0, 0.3174], ["Pt", "4i", 0.3187, 0, 0.696], ["Ga", "4i", 0.1594, 0, 0.4261], ["Ga", "4i", 0.2685, 0, 0.9376]], "relaxed_in": "r²SCAN", "starting_structure": "a calculated one from the Alexandria database"}, "ground_state": {"method": "r²SCAN", "program": "dft", "energy_above_hull_meV_per_atom": 75, "magnetic_order": "none"}, "notes_on_the_results": {"notes": ["The free electrons' plasma energy is 2.98 eV (3.8 along b, 3.0 at 9° from c and 1.9 nearly perpendicular to the bc plane). The plasmon is given for light polarised in the direction in which the crystal conducts best. With the transitions between bands, the lowest plasmon lies at 10.46 eV, where that polarisation's ε₁ rises through zero and ε₂, with the free electrons' part, is 1.1.", "For light polarised in the direction in which the crystal conducts best, the ε₂ of the transitions between bands is already over 1 at 0.3 eV, the lowest energy that is looked at, so no onset is given. A clear window, in which it stays under 1 just above the plasmon, is looked for only where the plasmon lies under 5 eV.", "At 633 nm, by axis, ε is −6.8 + 15i along b, −6.6 + 14i at 23° from c and 2.5 + 11i at 42° from a. Depending on the polarisation, the reflectance runs from 41 to 60%, a contrast of 19 points.", "The absorption of a small sphere of it in water has no strong, clear peak between 0.5 and 5 eV, but rises to 97 μm² per μm³ by 5 eV. The sphere's plasmon needs ε₁ near −3.5 and a small ε₂.", "From 1.05 eV to 5.66 eV, ε₁ is negative for one polarisation and positive for another, and that is the widest of several such stretches. But to count as hyperbolic it has to be larger in size than ε₂ in both, and no such range is 0.05 eV wide. Within that stretch it comes nearest at 2.89 eV, where ε is −3.8 + 8.0i along b and 3.5 + 7.3i perpendicular to the bc plane."]}, "run_times": {"this_property": ["r²SCAN single point with independent-particle optics (9 atoms, 240 k-points, 120-point k-mesh for the optics, 152 bands, k·p interpolation between the k-points): 3.0 min on 4 vCPUs (AMD EPYC)."]}}